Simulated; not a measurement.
{"formula": "CH6CaN2O10Re2", "space_group": "P-1", "property": "orbital make-up of the electronic states", "method": {"name": "r²SCAN+rVV10, with Löwdin's projections of the states", "program": "our DFT code", "known_error": "In our tests on 61 crystals, our DFT code and VASP agreed within 0.05 eV on a centre and 1 point on a share nine times in ten, but another choice of orbitals often changes a share by 10 to 60% of itself, and typically moves a centre by 0.1 eV, or by 0.3 for an early metal's d and 0.7 for a metal's p."}, "notes": ["Our DFT code projects the states on free atoms' orbitals, made orthogonal by Löwdin's method, and our own script averages over energy, so counts and shares are approximate.", "A shell's centre is the mean energy of the middle 80% of its filled states, over all its element's atoms, and its marks are the means around their 10% and 90% points. Its count includes its share of the bonds, so a formally empty shell has one too.", "What a shell has below the lowest energy that is counted, as in the 2s bands of N, O and F, is left out, so its count can be short.", "Energies are from the valence-band top, and states are counted down to −12 eV. A shell may have gaps between its marks, so its centre is a mean and needn't be a level. Weight in a distant band can pull a mark far out, and the centre too.", "The shares of the highest filled and the lowest empty state are means over any states that are degenerate with them. Those within 0.3 eV can differ, since a flatter band nearby can outweigh that state.", "The rest of the states lies in shells that aren't named, such as most elements' outer s, or in no orbital, as between the atoms. Most metals' empty p shells aren't projected on, so their neighbours' counts and shares take in part of that weight.", "The empty d shell of Ca is projected on for the shares, and not for the counts.", "The d shell of Ca is wide enough to take in part of the neighbours' states, so its weight in the filled states can be too high.", "These states are calculated without spin–orbit coupling, which would split Re 5d.", "The remaining notes are on the crystal's structure and ground state.", "The gap in r²SCAN+rVV10 is typically 20 to 30% too narrow, by our tests."], "values": {"filled_shells": {"Re 5d": {"electrons_per_atom": 3.9, "centre_eV": -4.8, "lower_mark_eV": -5.4, "upper_mark_eV": -4.3}, "C 2p": {"electrons_per_atom": 1.6, "centre_eV": -5.69, "lower_mark_eV": -8.0, "upper_mark_eV": -4.1}, "O 2p": {"electrons_per_atom": 4.8, "centre_eV": -2.67, "lower_mark_eV": -5.4, "upper_mark_eV": -0.9}, "N 2p": {"electrons_per_atom": 4.2, "centre_eV": -4.59, "lower_mark_eV": -8.9, "upper_mark_eV": 0.0}, "H 1s": {"electrons_per_atom": 0.4, "centre_eV": -6.94, "lower_mark_eV": -9.1, "upper_mark_eV": -4.6}}, "shares_within_0.3_eV_of_the_valence_band_top_percent": {"N 2p": 88, "O 2p": 10, "the rest": 1}, "shares_within_0.3_eV_of_the_conduction_band_bottom_percent": {"Re 5d": 49, "O 2p": 44, "Ca 3d": 1, "H 1s": 1, "the rest": 4}, "shares_of_the_highest_filled_state_percent": {"N 2p": 85, "O 2p": 14, "the rest": 1}, "shares_of_the_lowest_empty_state_percent": {"Re 5d": 49, "O 2p": 43, "Ca 3d": 2, "H 1s": 2, "the rest": 4}}, "structure": {"cell": {"a": 7.212, "b": 8.977, "c": 8.897, "alpha": 110.88, "beta": 90.24, "gamma": 105.15}, "sites": [["Ca", "2i", 0.075, 0.2169, 0.4851], ["Re", "2i", 0.2141, 0.6677, 0.8328], ["Re", "2i", 0.3418, 0.618, 0.3541], ["C", "2i", 0.2572, 0.1215, 0.7604], ["O", "2i", 0.1272, 0.7619, 0.7215], ["O", "2i", 0.123, 0.0649, 0.6453], ["O", "2i", 0.0995, 0.4563, 0.7543], ["O", "2i", 0.1715, 0.7585, 0.0312], ["O", "2i", 0.2184, 0.4698, 0.4278], ["O", "2i", 0.2312, 0.0933, 0.2607], ["O", "2i", 0.2499, 0.7881, 0.4266], ["O", "2i", 0.3159, 0.5396, 0.1464], ["O", "2i", 0.4163, 0.3211, 0.5759], ["O", "2i", 0.4614, 0.7039, 0.8252], ["N", "2i", 0.24, 0.2306, 0.9034], ["N", "2i", 0.4196, 0.0732, 0.7405], ["H", "2i", 0.1288, 0.2807, 0.9108], ["H", "2i", 0.1835, -0.0169, 0.1783], ["H", "2i", 0.3509, 0.2899, 0.9922], ["H", "2i", 0.3343, 0.1574, 0.2199], ["H", "2i", 0.4256, 0.983, 0.6349], ["H", "2i", 0.4665, 0.8775, 0.1738]], "relaxed_in": "r²SCAN+rVV10", "starting_structure": "a calculated one from the Materials Project"}, "ground_state": {"method": "r²SCAN+rVV10", "program": "our DFT code", "energy_above_hull_meV_per_atom": 41, "magnetic_order": "none"}, "run_times": {"this_property": ["Our DFT code, r²SCAN+rVV10 single point with density of states, 2 runs (44 atoms, 36 k-points, 392-point k-mesh for the density of states): 1.9 to 2.2 min each on 16 vCPUs (AMD EPYC).", "Of these, the runs added for the analysis of the shells (methods run: r²SCAN+rVV10) used 31 vCPU-minutes.", "Of these, the runs added for the analysis of the band edges (methods run: r²SCAN+rVV10) used 35 vCPU-minutes.", "A calculation may also rest on runs that weren't added for it."]}}